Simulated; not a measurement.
{"formula": "Nb2CrCo3", "space_group": "R-3m", "property": "magnetic ground state among collinear orders", "method": {"name": "r²SCAN", "program": "dft", "known_error": "On metals of V to Ni other than oxides and halides in our tests, it told rightly whether a magnet has a net moment or is an antiferromagnet in 82 of 96, made strong magnets' net moments 14% too large on average, and gave moments to 13 of 22 that have no magnetic order. Its competing phases and elements may have used any of our builds. Put on one zero, their energies agreed within 0.13 meV per atom in nine of ten, but about one magnetic run in fifty ended in another state."}, "notes": ["The moments are spins alone, and a site's is that within a sphere whose radius is about 0.4 of its atom's shortest bond.", "r²SCAN puts the magnetic metals Cr, Fe and Co too low in energy beside many of their compounds, so one that has been made can seem unstable, most of all where that element is among its competing phases.", "Plain r²SCAN's moments in the antiferromagnetic metals that we tested were about right where the measured ones are large, but 1 to 2 μB too high where those are about 2 μB or less. Plain r²SCAN also gives moments, small or large, to many metals that have no magnetic order."], "caution": "Some of these results are doubtful; see the notes after them.", "structure": {"cell": {"a": 4.841, "c": 11.67}, "sites": [["Nb", "6c", 0, 0, 0.3733], ["Cr", "3a", 0, 0, 0], ["Co", "9d", 0.5, 0, 0.5]], "relaxed_in": "r²SCAN", "starting_structure": "a calculated one from the Alexandria database"}, "values": {"magnetic_order": "antiferromagnetic", "kind_of_order_is_decided_in_this_method": false, "net_moment_μB_per_formula_unit": 0.0, "site_moments_μB": {"Nb": [0.19, -0.19, 0.07, -0.07], "Cr": [1.6, -1.6], "Co": [1.39, -1.39, 1.28, -1.28]}, "list_of_orders": [{"order": "parallel spins", "energy_meV_per_magnetic_atom": 0}, {"order": "the ground state's order (spins opposed in 1/6 of the Co–Cr pairs at 2.41 Å and half of the Co–Co pairs at 4.18 Å)", "energy_meV_per_magnetic_atom": 9.3}, {"order": "Co opposed to Cr (spins opposed in all of the Co–Cr pairs at 2.41 Å and none of the Co–Co pairs at 4.18 Å) (1.9 μB on Cr)", "energy_meV_per_magnetic_atom": 14.0}]}, "ground_state": {"method": "r²SCAN", "program": "dft", "energy_above_hull_meV_per_atom": 83}, "notes_on_the_results": {"notes": ["By their coarse meshes of k-points, the list's energies can be several meV off.", "The magnetic order is undecided, since the lowest states are too close to rank with confidence. One of them has a net moment of 5.6 μB per formula unit, and the values are for another. Spins are opposed in 1/6 of the Co–Cr pairs at 2.39 Å and in 1/3 of the Co–Co pairs at 2.42 Å. The spins form (101) layers 2.0 Å apart, two up and two down.", "This is the lowest state found from 15 collinear starts. The list's distances and energies, per Cr or Co atom, are from rougher runs with fewer k-points, on the structure relaxed from parallel spins. With the two compared states relaxed and with the full k-points, this state lies 0.7 meV per Cr or Co atom below parallel spins. The list leaves out further states, from +28 up.", "In its magnetic order, a distortion strains the crystal by up to 1.8% and shifts atoms by up to 0.04 Å, which is averaged out in the structure that is given."]}}